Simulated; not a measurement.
{"formula": "Sr2CaCu2O4Cl2", "space_group": "I4/mmm", "property": "effective masses", "method": {"name": "r²SCAN without spin–orbit coupling or phonons, as the bare bands' conductivity masses, averaged over each edge's carriers at 300 K", "program": "The DFT code and BoltzTraP2 26.3.1", "known_error": "We have no test on magnets, whose masses depend strongly on the functional."}, "notes": ["A carrier's mass is the harmonic mean over directions.", "The distance to the next band is the least at one k-point, among the states within 0.1 eV of the edge.", "The moments are held in their order, which a real crystal may have lost at 300 K. Another order, even of nearly the same energy, can halve or double a heavy mass.", "Values are capped at 50 mₑ. A heavier mass is only rough, and the interpolation's noise can make it far too light.", "The remaining notes are on the crystal's structure and ground state.", "r²SCAN can choose the wrong magnetic order, or give one to a crystal that really has none."], "caution": "Some of these results are doubtful; see the notes after them.", "structure": {"cell": {"a": 3.9, "c": 22.29}, "sites": [["Sr", "4e", 0, 0, 0.1466], ["Ca", "2a", 0, 0, 0], ["Cu", "4e", 0, 0, 0.4329], ["O", "8g", 0, 0.5, 0.0703], ["Cl", "4e", 0, 0, 0.2994]], "relaxed_in": "r²SCAN", "starting_structure": "a calculated one from the Open Quantum Materials Database"}, "values": {"electron_mass_mₑ": 0.99, "electron_masses_by_direction_mₑ": {"in the ab plane": 0.66, "along c": "over 50"}, "electron_density_of_states_mass_mₑ": 3.0, "effective_density_of_conduction_states_at_300_K_per_cm3": 1.3e+20, "distance_to_the_next_conduction_band_of_its_spin_eV": 0.0, "hole_mass_mₑ": 0.52, "hole_masses_by_direction_mₑ": {"in the ab plane": 0.34, "along c": "over 50"}, "hole_density_of_states_mass_mₑ": 3.0, "effective_density_of_valence_states_at_300_K_per_cm3": 1.3e+20, "distance_to_the_next_valence_band_of_its_spin_eV": 0.0}, "ground_state": {"method": "r²SCAN", "program": "dft", "energy_above_hull_meV_per_atom": 4, "magnetic_order": "antiferromagnetic"}, "notes_on_the_results": {"notes": ["Electrons: 0.66 mₑ in the ab plane and 1200 along c, with a harmonic mean of 0.99. Their density-of-states mass, with all bands and valleys, is 3.00 mₑ. Two bands of one spin meet at the edge, to within 5 meV.", "Holes: 0.34 mₑ in the ab plane and over 2300 along c, with a harmonic mean of 0.52. Their density-of-states mass, with all bands and valleys, is 2.99 mₑ. Two bands of one spin meet at the edge, to within 5 meV.", "The gap of these bands, 0.41 eV, is well under HSE06's, 2.54, but HSE06 can overstate the gaps of such compounds, so either may be the nearer.", "The magnetic cell is twice as large as the crystal's primitive cell. That folds the bands, so the next band can be the same one, brought from another wavevector.", "The remaining notes are on the crystal's structure and ground state.", "Without a U, the gap in r²SCAN of a compound with moments on an open d shell can be several times too narrow."]}, "run_times": {"this_property": ["r²SCAN single point with band energies, 7 runs (22 atoms, 128 k-points, spin-polarised): from 29 s (bands at 2 k-points) to 2.5 min (bands at 261 k-points) on 16 vCPUs, summing to 11 min.", "BoltzTraP2, band interpolation and Boltzmann transport (22 atoms, 8 bands, 694 irreducible k-points): 19 s on 4 vCPUs (AMD EPYC).", "Together these used 2.9 vCPU-hours."]}}